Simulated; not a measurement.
{"formula": "Na4AuSn", "space_group": "Fmmm", "property": "relaxed structure and formation energy", "method": {"name": "r²SCAN", "program": "dft", "known_error": "On alloys and other crystals with few anions or none in our tests, it missed measured formation enthalpies by 0.05 eV per atom and volumes by 1.5% on average. Its competing phases and elements may have used any of our builds. Put on one zero, their energies agreed within 0.13 meV per atom in nine of ten, but about one magnetic run in fifty ended in another state."}, "notes": ["A learned potential took the relaxation's first steps, and DFT finished it. No distortion of lower symmetry was looked for, except any that an order of spins or orbitals brings, so the crystal may be unstable against one.", "The values with spin–orbit coupling rest on a further run, with no atom moved. All the others leave it out.", "The hull is built from a list of measured and predicted phases of these elements, in the same method. Most of those were relaxed by a learned potential and then loosely by DFT, which in a few left the potential's cell as it was.", "In our tests the cohesive energies of 22 transition metals missed by 0.4 eV per atom on average, and a compound carries its elements' errors in proportion.", "The states at the Fermi level are averaged over about 0.1 eV.", "A label such as Na1 counts that element's sites, in the structure's order.", "The formation energy is relative to bcc Na, fcc Au and grey Sn.", "Our list of phases has no other structure of this formula, so none was compared.", "r²SCAN puts grey tin, the reference for Sn, about 0.1 eV per atom too far below white tin, the metal (against the real difference in Mehl et al., arXiv:2010.07168). So a metal's formation energy can be about 0.1 eV too high for each Sn atom, as our fit to measured intermetallics also finds, with a wide scatter. That changes its energy above the hull only where elemental Sn is a competing phase."], "structure": {"cell": {"a": 5.434, "b": 9.705, "c": 23.102}, "sites": [["Na", "8h", 0, 0.1641, 0], ["Na", "8i", 0, 0, 0.2956], ["Na", "16m", 0, 0.1679, 0.1356], ["Au", "8f", 0.25, 0.25, 0.25], ["Sn", "8i", 0, 0, 0.435]], "relaxed_in": "r²SCAN", "before_relaxation": {"source": "a calculated one from the Alexandria database", "space_group": "Fmmm", "cell": {"a": 5.514, "b": 9.802, "c": 23.421}, "sites": [["Na", "8h", 0, 0.165, 0], ["Na", "8i", 0, 0, 0.2953], ["Na", "16m", 0, 0.168, 0.1363], ["Au", "8f", 0.25, 0.25, 0.25], ["Sn", "8i", 0, 0, 0.4354]]}}, "values": {"formation_energy_eV_per_atom": -0.267, "energy_above_hull_meV_per_atom": 17, "cohesive_energy_eV_per_atom": 2.1, "band_gap_eV": 0.0, "states_at_fermi_level_per_eV_per_atom": 0.38, "unenhanced_sommerfeld_coefficient_mJ_per_K2_per_mol_of_atoms": 0.89, "density_g_per_cm3": 4.44, "volume_Å3_per_atom": 25.38, "magnetic_order": "none", "formation_energy_with_spin_orbit_eV_per_atom": -0.268, "band_gap_with_spin_orbit_eV": 0.0, "states_at_fermi_level_with_spin_orbit_per_eV_per_atom": 0.37, "dimensions_of_bonding": 3, "is_polar": false, "nearest_neighbours_Å": {"Au–Au": 2.72, "Na–Au": 2.97, "Sn–Sn": 3.0, "Na–Na": 3.13}, "neighbours": {"Na1": "5 Na (2 at 3.13 and 3 at 3.19 Å) and 6 Sn (4 at 3.49 and 2 at 3.59 Å)", "Na2": "4 Au at 2.97 Å, 1 Sn at 3.22 Å and 8 Na (2 at 3.44, 4 at 3.54 and 2 at 3.59 Å)", "Na3": "2 Au at 3.08 Å, 7 Na at 3.13 to 3.59 Å and 3 Sn (2 at 3.56 and 1 at 3.61 Å)", "Au": "2 Au at 2.72 Å and 8 Na (4 at 2.97 and 4 at 3.08 Å)", "Sn": "1 Sn at 3.00 Å and 13 Na at 3.22 to 3.61 Å"}, "lowest_mixture_of_other_formulas": [{"formula": "Na6AuSn2", "space_group": "R-3m", "share_of_atoms": 0.625, "formation_energy_eV_per_atom": -0.283, "structure_is_from": "OQMD"}, {"formula": "Na3Au2", "space_group": "C2/c", "share_of_atoms": 0.243, "formation_energy_eV_per_atom": -0.326, "structure_is_by_analogy": true}, {"formula": "Na15Sn4", "space_group": "I-43d", "share_of_atoms": 0.132, "formation_energy_eV_per_atom": -0.212, "structure_is_from": "the Materials Project"}], "energy_above_that_mixture_meV_per_atom": 17}, "notes_on_the_results": {"notes": ["The relaxed crystal is itself among the listed phases, one from Alexandria.", "No lower state came from starting with parallel or opposed spins."]}, "run_times": {"relaxation_and_ground_state": ["The learned potential PET-MAD, first guess at the structure, which DFT may not use (12 atoms): 14 s on 4 vCPUs (AMD EPYC).", "r²SCAN single point, 9 runs: from 9 s (12 atoms, 120 k-points, light settings) to 63 s (12 atoms, 324 k-points) on 4 vCPUs, summing to 5.3 min.", "r²SCAN single point (24 atoms, 60 k-points, spin-polarised, light settings): 15 s on 16 vCPUs (AMD EPYC).", "r²SCAN relaxation (12 atoms, 160 k-points, 5 steps): 14 s on 16 vCPUs (AMD EPYC).", "r²SCAN single point with band energies (12 atoms, 160 k-points, bands at 147 k-points): 48 s on 4 vCPUs (Intel Xeon 6975P-C).", "r²SCAN single point with density of states (12 atoms, 81 k-points, 648-point k-mesh for the density of states): 26 s on 4 vCPUs (Intel Xeon Platinum 8488C).", "r²SCAN+SOC single point with density of states (12 atoms, 81 k-points, 648-point k-mesh for the density of states): 32 s on 16 vCPUs (AMD EPYC).", "Together these used 43 vCPU-minutes."]}}